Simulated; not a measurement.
{"molecule": "Ga(O)Me", "what": "The cross section and rate for the ionisation of methyloxogallium by electrons, with its polarisability, in the gas", "formula": "CH3GaO", "ligands": {"Me": "methyl"}, "about": "Each species is calculated as one molecule in vacuum, in its lowest form found. Molecules are chosen to fill series, and some have never been made.", "series": ["The ions of M(O)Me, in the gas", "The ions of Ga(O)X, in the gas"], "method": {"structure": "The lowest form found of the neutral, a singlet, from starts that the learned potential OrbMol-v2 proposed. It was relaxed in ωB97X-D3(BJ), in PySCF.", "cross_section": "The binary-encounter-Bethe (BEB) model of Kim and Rudd (Phys. Rev. A 50, 3954), a formula with no fitted constant, on the binding and kinetic energies of Hartree–Fock orbitals from PySCF 2.15.1. Those are in def2-TZVP. The level with the largest share (100%) of the orbital that ωB97X-D3(BJ)'s ion lacks is moved to ωB97M-V's vertical ionisation energy, as is any that lies above that, and the others keep Hartree–Fock's energies, which are often too deep. The rates depend strongly on those levels, so they're rougher than the peak. It's the total over all the ions that a collision gives, but leaves out excitation followed by autoionisation. Orbitals of like energies are listed together. Atoms beyond Ne have that basis uncontracted, and SBKJC core potentials, after Huo and Kim (Chem. Phys. Lett. 319, 576). Ionisation from those cores is left out.", "on_G₀W₀'s_levels": "The same sum, on ωB97X-D3(BJ)'s orbitals in that basis, with their binding energies from PySCF's G₀W₀ (density-fitted, by analytic continuation), and with no level moved. Each estimates a band of the photoelectron spectrum, without spin–orbit coupling, though beyond about 20 eV a real band often breaks up into satellites. Levels that DFT puts deeper than 40 eV only keep DFT's energies, and are marked so. A level's make-up is Löwdin's, in the free atoms' orbitals.", "dipole_and_polarisability": "ωB97M-V without its VV10 term, in PySCF, with all electrons in x2c-TZVPPall and diffuse functions. The polarisability is the electronic part alone, from the dipole in small static fields."}, "checks_against_measurements": ["On 13 measured peak cross sections of main-group molecules (etchants, CO2 and halides of Si, Ga, Ge and Sn), BEB on Hartree–Fock's levels is off by a mean of 1.54 Å² (20.6%), and it misses the limits that were set beforehand (20% in values, 50% in their differences, and 85% of those with the right sign). Its mean signed error is -9.8%, and its largest is 3.71 Å². Its differences between related molecules are 38% off, and 10 of the 11 that are clearly not zero have the right sign. On those 13, BEB on G₀W₀'s levels is off by 22.7%, and misses the limits too. On 7 more (alcohols, oxides of nitrogen and C2H2), which are too few to judge, the two are off by 12.5% and 20.6%, or 16.1% and 19.5% with a rough value for SiMe4.", "The rates, and the cross sections away from the peak, aren't checked.", "On 240 measured photoelectron bands up to 20 eV, of 50 small closed-shell molecules with no metal (matched in order), G₀W₀ is off by a mean of 0.24 eV (1.6%) and at most 1.0 eV, which passes the limit of 3% that was set beforehand. On 58 measured first bands of closed shells, many with heavy atoms, G₀W₀ is off by a mean of 0.15 eV (1.3%) and at most 0.5 eV, which passes the limit of 3% that was set beforehand. Radicals' aren't checked.", "On 16 measured polarisabilities (of hydrides, halides, three metallocenes and OsO4), ωB97M-V is off by a mean of 0.31 Å³ (3.6%), which passes the limit of 6% that was set beforehand, as do its trends. It had no case like this one, so this counts as unchecked."], "vertical_ionisation_energy_eV": {"ωB97M-V": 9.44, "PBE0-D3(BJ)": 9.39, "r²SCAN-D4": 9.55, "B2GP-PLYP-D3(BJ)": 9.67, "CCSD(T)": 9.74}, "Hartree–Fock_orbitals_[binding_eV,kinetic_eV,electrons]": [[10.7, 56.0, 4, "moved to the ionisation energy"], [11.7, 53.6, 2], [14.8, 33.8, 2], [16.4, 26.7, 4], [26.6, 42.6, 2], [29.9, 190.8, 2], [32.4, 352.0, 8], [33.7, 221.1, 2], [123.5, 166.8, 6], [179.5, 88.6, 2], [306.5, 435.9, 2], [557.2, 794.7, 2]], "BEB_cross_section_Å²": {"10 eV": 0.115, "12 eV": 0.565, "15 eV": 1.37, "20 eV": 2.95, "30 eV": 5.18, "50 eV": 7.17, "70 eV": 7.71, "100 eV": 7.65, "200 eV": 6.37, "500 eV": 4.01, "1000 eV": 2.53}, "its_peak": {"eV": 80, "Å²": 7.76}, "BEB_rate_coefficient_for_Maxwellian_electrons_m³_per_s": {"kT = 2 eV": {"value": 2.7e-16, "with_the_methods'_highest_and_lowest_ionisation_energies": [2.3e-16, 2.8e-16]}, "kT = 3 eV": {"value": 1.9e-15, "with_the_methods'_highest_and_lowest_ionisation_energies": [1.7e-15, 2e-15]}, "kT = 5 eV": {"value": 1.1e-14, "with_the_methods'_highest_and_lowest_ionisation_energies": [1e-14, 1.1e-14]}, "kT = 10 eV": {"value": 5.4e-14, "with_the_methods'_highest_and_lowest_ionisation_energies": [5.2e-14, 5.5e-14]}}, "on_G₀W₀'s_levels": {"G₀W₀_levels_[binding_eV,kinetic_eV,electrons,make-up]": [[9.7, 58.2, 4, "84% O 2p"], [11.0, 56.4, 2, "67% O 2p, 20% C 2p"], [14.1, 34.5, 2, "46% C 2p, 31% Ga 4s"], [15.6, 27.8, 4, "59% C 2p, 36% H 1s"], [23.6, 83.7, 2, "42% C 2s, 32% H 1s"], [25.0, 210.3, 2, "47% Ga 3d, 29% O 2s"], [27.0, 353.8, 8, "100% Ga 3d"], [28.2, 163.0, 2, "49% O 2s, 37% Ga 3d"], [105.7, 165.7, 6, "100% Ga 3p", "DFT's"], [156.6, 87.9, 2, "99% Ga 3s", "DFT's"], [280.6, 435.5, 2, "99% C 1s", "DFT's"], [521.2, 794.0, 2, "100% O 1s", "DFT's"]], "BEB_cross_section_Å²": {"10 eV": 0.0515, "12 eV": 0.519, "15 eV": 1.35, "20 eV": 3.05, "30 eV": 5.4, "50 eV": 7.5, "70 eV": 8.06, "100 eV": 8.02, "200 eV": 6.74, "500 eV": 4.28, "1000 eV": 2.72}, "its_peak": {"eV": 81, "Å²": 8.12}, "BEB_rate_coefficient_for_Maxwellian_electrons_m³_per_s": {"kT = 2 eV": 2.5e-16, "kT = 3 eV": 1.9e-15, "kT = 5 eV": 1.1e-14, "kT = 10 eV": 5.6e-14}, "agreement": "Its first level, at 9.72 eV, is 3% above ωB97M-V's vertical ionisation energy. Its peak is 5% above that on Hartree–Fock's levels, and its rate at kT = 3 eV is 3% below theirs."}, "in_ωB97M-V": {"dipole_moment_D": 5.89, "mean_polarisability_Å³": 6.63}, "atoms_in_ωB97X-D3(BJ)_Å": "Ga 0.000 0.000 0.000; O -0.618 -0.842 1.265; C 0.726 0.985 -1.481; H 0.183 0.736 -2.395; H 1.779 0.733 -1.614; H 0.636 2.056 -1.295", "run_times": ["ωB97X-D3(BJ) relaxations of a neutral species, with its vibrations, and its single points in four functionals and with spin–orbit coupling, and its ions at that structure, its Hartree–Fock orbitals and its dipole in small fields, in PySCF (6 atoms): 188 s on 4 vCPUs (AMD EPYC).", "ωB97X-D3(BJ) single points of a neutral and its cation, with the neutral's Hartree–Fock orbitals and G0W0 levels, in PySCF (6 atoms): 29 s on 4 vCPUs (AMD EPYC)."]}